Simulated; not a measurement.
{"formula": "Ba5Pt2O9", "space_group": "P321", "property": "refractive index and optical absorption", "method": {"name": "r²SCAN by independent particles, moved to HSE06's gap, without excitons, local fields, phonons or spin–orbit coupling", "program": "dft", "known_error": "In our tests on 54 crystals with direct gaps over 1.2 eV, it missed the refractive index measured below the gap by 3% on average, while Abbe numbers were about a quarter too high, and absorption near the edge was often only half the measured."}, "notes": ["If p, d or f levels of Pt form a band edge, spin–orbit coupling mixes them, which can brighten a weak or forbidden transition, though not one that parity forbids.", "If this gap lies between the filled and the empty d levels of Pt, excitations within that shell can absorb light far below it.", "The onsets share the error of HSE06's gap. We have no test on such crystals, and in our tests on nine compounds of Pd, Pt or Ir without moments, none an oxide, fluoride or chloride, HSE06 missed the measured gap by 0.3 eV on average, either way.", "The remaining notes are on the crystal's structure and ground state.", "In our tests on compounds of Rh, Ir, Pd, Pt or Au with oxygen or a halogen, the gap in r²SCAN was typically 30 to 50% narrower than HSE06's, which may itself be too wide.", "With spin–orbit coupling a gap in r²SCAN is usually too narrow, so it needn't be nearer the real one than the gap without."], "caution": "Some of these results are doubtful; see the notes after them.", "values": {"refractive_index_at_long_wavelengths": 2.12, "electronic_permittivity": 4.51, "refractive_index_at_589_nm": 2.19, "refractive_index_at_589_nm_by_polarisation": {"across c": 2.15, "along c": 2.26}, "birefringence_at_long_wavelengths": 0.09, "birefringence_at_589_nm": 0.105, "abbe_number": 24, "onset_of_direct_absorption_at_1_per_μm_eV": 3.81, "onset_above_band_gap_eV": 0.13, "onset_of_direct_absorption_at_10_per_μm_eV": 4.11, "direct_absorption_at_589_nm_per_μm": 0, "efficiency_of_an_ideal_solar_cell_0.5_μm_thick_by_direct_absorption_percent": 0.3}, "structure": {"cell": {"a": 10.189, "c": 8.925}, "sites": [["Ba", "1a", 0, 0, 0], ["Ba", "2d", "1/3", "2/3", 0.2466], ["Ba", "3e", 0.6339, 0, 0], ["Ba", "3f", 0.6698, 0, 0.5], ["Ba", "6g", 0.0314, 0.3346, 0.7361], ["Pt", "2c", 0, 0, 0.3458], ["Pt", "2d", "1/3", "2/3", 0.5912], ["Pt", "2d", "1/3", "2/3", 0.9001], ["O", "3f", 0.1484, 0, 0.5], ["O", "6g", 0.0069, 0.8329, 0.2215], ["O", "6g", 0.1719, 0.6497, 0.7458], ["O", "6g", 0.1755, 0.4897, 0.0251], ["O", "6g", 0.1764, 0.4939, 0.4663]], "relaxed_in": "r²SCAN", "starting_structure": "a calculated one from the Materials Project"}, "ground_state": {"method": "r²SCAN", "program": "dft", "energy_above_hull_meV_per_atom": 0, "magnetic_order": "none"}, "notes_on_the_results": {"notes": ["Every transition is moved up by 1.29 eV, which makes the least direct gap 3.71 eV, as in HSE06. The band gap in HSE06 is 3.68 eV, and without phonons nothing is absorbed between the two.", "The transition across r²SCAN's least direct gap, at M, is forbidden or nearly so: its Kane energy 2|p|²/m is under 0.01 eV. The first transition at that point whose mean Kane energy is 1 eV or more lies 1.83 eV higher.", "The polarisations' onsets lie close together: their spread, from where one reaches 1 per μm to where all do, is 0.02 eV.", "Up to 11 eV, the mean ε₂, smoothed, has peaks of 1.1 at 4.5 eV, 6.7 at 5.8 eV, 8.6 at 7.1 eV and 4.1 at 9.7 eV.", "Spin–orbit coupling, which is left out, narrows the least direct gap by 0.15 eV, and may move the onsets by as much.", "The remaining notes are on the crystal's structure and ground state.", "The ground state's band edges weren't searched for again with spin–orbit coupling, so its gap with that may be too wide."]}, "run_times": {"this_property": ["HSE06 single point with band energies (48 atoms, 18 k-points, bands at 1 k-point): 3.2 min on 32 vCPUs (AMD EPYC).", "r²SCAN single point with independent-particle optics, 2 runs (48 atoms, 36 k-points): 64 s (1 k-point for the optics, 177 empty bands) and 21 min (267 empty bands) on 16 vCPUs (AMD EPYC).", "Together these used 7.7 vCPU-hours."]}}